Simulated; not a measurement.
{"formula": "In", "space_group": "Fmmm", "property": "relaxed structure and formation energy", "method": {"name": "r²SCAN", "program": "dft", "known_error": "On elements in our tests, it missed measured volumes by 1.5% on average. Its competing phases and elements may have used any of our builds. Put on one zero, their energies agreed within 0.13 meV per atom in nine of ten, but about one magnetic run in fifty ended in another state."}, "notes": ["The hull is built from a list of measured and predicted phases of these elements, in the same method. Most of those were relaxed by a learned potential and then loosely by DFT, which in a few left the potential's cell as it was.", "The states at the Fermi level are averaged over about 0.1 eV."], "caution": "Some of these results are doubtful; see the notes after them.", "structure": {"cell": {"a": 3.204, "b": 5.66, "c": 11.78}, "sites": [["In", "8i", 0, 0, 0.1294]], "relaxed_in": "r²SCAN", "before_relaxation": {"source": "a calculated one from the Open Quantum Materials Database", "space_group": "Fmmm", "cell": {"a": 3.728, "b": 5.037, "c": 11.648}, "sites": [["In", "8i", 0, 0, 0.1328]]}}, "values": {"formation_energy_eV_per_atom": 0.0, "cohesive_energy_eV_per_atom": 2.4, "band_gap_eV": 0.0, "states_at_fermi_level_per_eV_per_atom": 0.45, "unenhanced_sommerfeld_coefficient_mJ_per_K2_per_mol_of_atoms": 1.05, "density_g_per_cm3": 7.14, "volume_Å3_per_atom": 26.7, "magnetic_order": "none", "dimensions_of_bonding": 3, "is_polar": false, "nearest_neighbours_Å": {"In–In": 3.05}, "neighbours": {"In": "9 In at 3.05 to 3.26 Å"}}, "measured": ["Measured on In (I4/mmm): Sommerfeld coefficient 1.66 mJ/(K²·mol of atoms).", "Measured on In (face-centered tetragonal, I4/mmm): Sommerfeld coefficient 1.7 mJ/(K²·mol of atoms).", "Measured on In (I4/mmm): band gap 0 eV (a metal, no gap).", "Measured on In (phase not stated): band gap 0 eV (a metal, no gap).", "Measured on In (I4/mmm): cohesive energy 2.52 eV per atom (0 K).", "Measured on In (tetragonal, I4/mmm): cohesive energy 2.52 eV per atom.", "Measured on In (I4/mmm): cohesive energy 58 kcal/mol (298 K).", "Measured on In (face-centred tetragonal, I4/mmm): density 7.3 g/cm³ (293 K).", "Measured on In (distorted ccp, I4/mmm): density 7.31 g/cm³.", "Measured on In (I4/mmm): volume 26.02 Å³/atom (diffraction).", "Measured on In (I4/mmm): volume 26.14 Å³/atom (diffraction)."], "notes_on_the_results": {"notes": ["DFT reaches this structure both by itself and after a learned potential has taken the relaxation's first steps. No distortion of lower symmetry was looked for, except any that an order of spins or orbitals brings, so the crystal may be unstable against one.", "The crystal's relaxation moved far from the starting structure.", "The formation energy is relative to tetragonal In.", "Another structure of this formula, a measured one (COD 2100456) in space group I4/mmm, is level with the crystal, and its volume is about 2% smaller.", "No moments survive from a start with parallel spins."]}, "run_times": {"relaxation_and_ground_state": ["The learned potential PET-MAD, first guess at the structure, which DFT may not use (2 atoms): 13 s on 4 vCPUs (AMD EPYC).", "r²SCAN single point, 2 runs (2 atoms, spin-polarised): 7 s (192 k-points) and 7 s (144 k-points) on 4 vCPUs (Intel Xeon).", "r²SCAN relaxation, 4 runs (2 atoms): from 9 s (720 k-points, 2 steps) to 24 s (768 k-points, 12 steps) on 4 vCPUs (Intel Xeon), summing to 75 s.", "r²SCAN relaxation (2 atoms, 4,116 k-points, 5 steps): 19 s on 16 vCPUs (Intel Xeon).", "r²SCAN single point with band energies (2 atoms, 1,029 k-points, bands at 615 k-points): 17 s on 4 vCPUs (Intel Xeon).", "Together these used 13 vCPU-minutes."]}}